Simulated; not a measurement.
{"formula": "Na2Cr(AsO4)(CO3)", "space_group": "P2_1/m", "property": "refractive index and optical absorption", "method": {"name": "r²SCAN+U by independent particles, moved to HSE06's gap, without excitons, local fields, phonons or spin–orbit coupling", "program": "dft", "known_error": "We have no test on magnets, and in our tests on 54 other crystals with direct gaps over 1.2 eV, it missed the refractive index measured below the gap by 3% on average."}, "notes": ["In a magnet one shift for all transitions is crude, and those within an ion's own shell, which colour many such crystals, are missing.", "The onsets share the error of HSE06's gap. In our tests on 44 magnetic insulators of 3d metals, HSE06 missed the measured gap, mostly an edge of absorption, by 0.7 eV on average, and was usually too wide.", "The remaining notes are on the crystal's structure and ground state.", "In our tests on oxides, the gap in r²SCAN with a U missed measured ones by 0.5 eV on average, and was about as often too wide as too narrow.", "r²SCAN+U can choose the wrong magnetic order, or give one to a crystal that really has none."], "values": {"refractive_index_at_long_wavelengths": 1.65, "electronic_permittivity": 2.73, "refractive_index_at_589_nm": 1.67, "refractive_index_at_589_nm_by_polarisation": {"along b": 1.62, "nearly perpendicular to the bc plane": 1.66, "at 9° from c": 1.74}, "birefringence_at_long_wavelengths": 0.105, "birefringence_at_589_nm": 0.112, "abbe_number": 43, "onset_of_direct_absorption_at_1_per_μm_eV": 5.39, "onset_above_band_gap_eV": 0.35, "onset_of_direct_absorption_at_10_per_μm_eV": 6.03, "direct_absorption_at_589_nm_per_μm": 0, "efficiency_of_an_ideal_solar_cell_0.5_μm_thick_by_direct_absorption_percent": 0.0}, "structure": {"cell": {"a": 5.241, "b": 6.624, "c": 8.957, "beta": 91.69}, "sites": [["Na", "4f", 0.2326, 0.0037, 0.2763], ["Cr", "2e", 0.2112, 0.25, 0.8439], ["C", "2e", 0.2857, 0.25, 0.5786], ["As", "2e", 0.7125, 0.25, 0.0761], ["O", "2e", 0.0597, 0.25, 0.6362], ["O", "2e", 0.3242, 0.25, 0.4427], ["O", "2e", 0.3895, 0.25, 0.0462], ["O", "2e", 0.469, 0.25, 0.6816], ["O", "2e", 0.8528, 0.25, 0.9091], ["O", "4f", 0.1984, 0.5481, 0.8218]], "relaxed_in": "r²SCAN+U (U = 1 eV on Cr)", "starting_structure": "a calculated one from the Materials Project"}, "ground_state": {"method": "r²SCAN+U", "program": "dft", "energy_above_hull_meV_per_atom": 16, "magnetic_order": "antiferromagnetic"}, "notes_on_the_results": {"notes": ["Every transition is moved up by 1.58 eV, which makes the least direct gap 5.10 eV, as in HSE06. The band gap in HSE06 is 5.05 eV, and without phonons nothing is absorbed between the two.", "The transition across r²SCAN+U's least direct gap is forbidden or nearly so: its Kane energy 2|p|²/m is under 0.01 eV. The first transition at that point whose mean Kane energy is 1 eV or more lies 1.09 eV higher.", "Some polarisation reaches 1 per μm at 5.24 eV, and each has done so by 5.62 eV. But they don't all reach it at once until 5.99 eV.", "Up to 12 eV, the mean ε₂, smoothed by 0.1 eV, has peaks of 1.8 at 6.2 eV, 2.8 at 7.7 eV, 2.9 at 9.7 eV and 2.1 at 11.6 eV."]}, "run_times": {"this_property": ["HSE06 single point with band energies (48 atoms, 12 k-points, bands at 5 k-points, spin-polarised): 2.7 min on 32 vCPUs (Intel Xeon).", "r²SCAN+U single point with independent-particle optics (48 atoms, 72 k-points, 36-point k-mesh for the optics, 342 bands, k·p interpolation between the k-points, spin-polarised): 93 s on 16 vCPUs (AMD EPYC).", "r²SCAN+U single point with independent-particle optics (48 atoms, 72 k-points, 1 k-point for the optics, 100 empty bands, spin-polarised): 50 s on 16 vCPUs (AMD EPYC).", "Together these used 2.1 vCPU-hours."]}}